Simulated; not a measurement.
{"material": "TiAl(101) on InTaO₄(−111) (wolframite structure)", "family": "metal films on ceramics with which they would react", "design": {"metal": "TiAl(101)", "substrate": "InTaO4(-111)"}, "interface": "TiAl(101) on InTaO₄(−111) (wolframite structure)", "metal_structure": "L1₀", "model": "A clean film on a clean face, at 0 K. It is strained to a common cell with at least six of its atoms to a layer, and never to a smaller one or a multiple of that, even where the two lattices match, so it usually meets the face at many different sites. The work of adhesion is the work to part them, or twice the metal's surface energy if that is less. The contact angle follows from it by the Young–Dupré equation.", "method": "r²SCAN+rVV10 with PAW at 450 eV, in the DFT code. The learned potential PET-MAD searched for the face's reconstruction and the film's placing, and DFT relaxed the lowest that it found, with the ceramic's lower half held and the film's outer layers rigid. There is no dipole correction. Each material's crystal and surface energy, and an insulator's band edges, were calculated once beforehand, and aren't among this design's timed runs.", "check_against_measurements": {"summary": "This method failed its check. On 45 pairs that would react, changes in the work of adhesion were 1.3 J/m² from those of liquid drops, mostly read at second hand, where 0.45 was allowed and predicting none gives 0.94. Under half of the large changes had the right sign. The drops' works were divided by 0.78, for temperature. A real drop lies on the products of its reaction, while this film lies on the unreacted crystal. The angle was not scored, and the height and any barrier are unchecked.", "properties": {}}, "warnings": ["There is no Hubbard U, and no spin unless the metal is a magnet, so electrons that pass to the oxide's cations are poorly described.", "The film is perfectly ordered, and none of its elements is let gather at a face. Its contact angle is only formal."], "caution": "Some of these results are doubtful; see the notes after them.", "work_of_adhesion_J_per_m2": 2.3, "work_to_part_J_per_m2": 2.3, "work_to_part_before_sides_relax_J_per_m2": 4.94, "work_to_part_by_PET_MAD_J_per_m2": 1.85, "given_back_as_sides_relax_J_per_m2": {"film": 0.23, "ceramic": 2.41}, "contact_angle_degrees": 83, "metal_surface_energy_J_per_m2": 2.05, "ceramic_surface_energy_mean_of_both_faces_J_per_m2": 1.31, "first_layer_above_highest_ceramic_atom_angstrom": 1.08, "first_layer_to_nearest_ceramic_atom": {"Al–O": {"least_angstrom": 1.89, "mean_angstrom": 2.42, "film_atoms": 7, "film_atoms_near_the_least": 4, "near_means_within_angstrom": 0.35}, "Al–Ta": {"least_angstrom": 3.0, "mean_angstrom": 3.55, "film_atoms": 7, "film_atoms_near_the_least": 4, "near_means_within_angstrom": 0.35}, "Al–In": {"least_angstrom": 2.85, "mean_angstrom": 3.3, "film_atoms": 7, "film_atoms_near_the_least": 3, "near_means_within_angstrom": 0.35}, "Ti–O": {"least_angstrom": 1.97, "mean_angstrom": 2.07, "film_atoms": 7, "film_atoms_near_the_least": 7, "near_means_within_angstrom": 0.35}, "Ti–Ta": {"least_angstrom": 2.97, "mean_angstrom": 3.43, "film_atoms": 7, "film_atoms_near_the_least": 3, "near_means_within_angstrom": 0.35}, "Ti–In": {"least_angstrom": 2.84, "mean_angstrom": 3.31, "film_atoms": 7, "film_atoms_near_the_least": 4, "near_means_within_angstrom": 0.35}}, "in_the_top_angstrom_of_a_cell_of_the_bare_face": "5 O, 1 In and 1 Ta", "area_angstrom2": 94.8, "film_principal_strains": [0.0438, -0.0624], "angle_as_laid_between_film_shortest_in_plane_bond_and_face_shortest_repeat_degrees": 21.5, "k_mesh": [4, 2, 1], "electron_barrier_with_HSE06_edges_eV": 1.2, "ceramic_HSE06_gap_on_its_mesh_eV": 5.46, "barrier_range_over_the_middle_atoms_eV": 1.43, "barrier_definition": "The bulk's HSE06 conduction edge, lined up on the electrostatic potential at the slab's middle atoms, less the slab's r²SCAN+rVV10 Fermi level. The range is the span of those atoms' line-ups. That span is between single sites of a thin, relaxed slab, and isn't the mean's error. In 173 test designs the innermost atoms alone moved the mean by at most about 0.25 eV.", "bulk_HSE06_and_r2SCAN_edges_seconds_on_16_CPUs": 35, "crystals": ["InTaO₄ is indexed in P2/c, with a = 4.831 Å, b = 5.777 Å, c = 5.155 Å, β = 91.3°, as DFT relaxed it. It started from the Crystallography Open Database's entry 4329321, which PET-MAD relaxed first.", "TiAl is indexed in P4/mmm, with a = 2.806 Å, c = 4.057 Å, as DFT relaxed it. It started from the Materials Project's entry mp-1953, which PET-MAD relaxed first."], "structure_relaxed_by_PET_MAD": {"cell_angstrom": [[3.261, 6.789, 0.0], [-10.708, 6.789, 0.0], [0.0, 0.0, 27.854]], "elements": ["O", "O", "O", "O", "O", "O", "Ta", "Ta", "In", "In", "O", "O", "O", "O", "In", "In", "Ta", "Ta", "O", "O", "O", "O", "O", "O", "O", "O", "O", "O", "O", "O", "Ta", "Ta", "In", "In", "O", "O", "O", "O", "In", "In", "Ta", "Ta", "O", "O", "O", "O", "O", "O", "O", "O", "O", "O", "O", "O", "Ta", "Ta", "In", "In", "O", "O", "O", "O", "In", "In", "Ta", "Ta", "O", "O", "O", "O", "O", "O", "Ti", "Ti", "Ti", "Ti", "Ti", "Ti", "Ti", "Al", "Al", "Al", "Al", "Al", "Al", "Al", "Ti", "Ti", "Ti", "Ti", "Ti", "Ti", "Ti", "Al", "Al", "Al", "Al", "Al", "Al", "Al", "Ti", "Ti", "Ti", "Ti", "Ti", "Ti", "Ti", "Al", "Al", "Al", "Al", "Al", "Al", "Al", "Ti", "Ti", "Ti", "Ti", "Ti", "Ti", "Ti", "Al", "Al", "Al", "Al", "Al", "Al", "Al"], "positions_angstrom": [[2.484, 6.202, 5.5], [-4.501, 6.202, 5.5], [-1.801, 6.276, 5.596], [-8.785, 6.276, 5.596], [0.575, 8.324, 5.775], [-6.409, 8.324, 5.775], [-3.041, 5.149, 6.405], [-6.765, 11.937, 6.405], [-1.413, 8.243, 6.328], [-8.397, 8.243, 6.328], [0.225, 1.997, 6.345], [-3.498, 8.785, 6.345], [-4.482, 3.676, 6.33], [-8.206, 10.464, 6.33], [0.495, 4.12, 6.86], [-6.489, 4.12, 6.86], [1.973, 7.585, 6.675], [-5.012, 7.585, 6.675], [-1.62, 4.07, 7.223], [-5.343, 10.859, 7.223], [0.668, 6.115, 7.552], [-6.317, 6.115, 7.552], [-3.514, 6.26, 7.814], [-7.238, 13.048, 7.814], [-1.19, 8.063, 8.457], [-8.175, 8.063, 8.457], [-1.658, 1.378, 8.598], [-5.382, 8.167, 8.598], [0.694, 3.434, 8.888], [-3.03, 10.223, 8.888], [0.236, 6.75, 9.385], [-6.748, 6.75, 9.385], [-1.394, 3.337, 9.397], [-5.118, 10.125, 9.397], [-3.477, 3.83, 9.545], [-7.201, 10.619, 9.545], [-1.172, 5.528, 9.686], [-8.157, 5.528, 9.686], [-3.286, 6.03, 9.874], [-7.085, 12.803, 9.847], [-1.595, 9.389, 9.833], [-8.594, 9.382, 9.812], [1.58, 5.88, 10.353], [-5.381, 6.017, 10.508], [-3.062, 7.991, 10.706], [-9.995, 7.975, 10.593], [-0.274, 8.108, 10.8], [-7.217, 8.106, 10.767], [-1.217, 3.162, 11.557], [-4.816, 10.054, 11.516], [-2.069, 10.132, 11.642], [-9.009, 9.926, 11.741], [-3.001, 5.431, 11.944], [-6.705, 12.162, 11.865], [0.179, 1.822, 12.35], [-3.445, 8.824, 12.392], [1.939, 5.134, 12.8], [-5.025, 5.257, 12.641], [-0.263, 5.758, 12.546], [-7.352, 6.27, 13.359], [2.097, 7.357, 12.476], [-4.644, 7.696, 13.378], [0.065, 7.88, 12.864], [-7.15, 8.631, 12.837], [-1.623, 4.56, 12.882], [-5.163, 11.597, 12.69], [-2.076, 8.438, 13.675], [-9.549, 7.771, 13.783], [-3.125, 3.779, 14.108], [-6.14, 11.517, 14.336], [-0.322, 3.164, 13.867], [-4.05, 10.23, 13.929], [-9.136, 16.719, 15.479], [-5.09, 13.024, 15.272], [-6.8, 17.756, 15.403], [-11.582, 15.731, 15.308], [-2.538, 13.717, 15.01], [-7.622, 11.891, 15.574], [-0.122, 14.718, 15.191], [-0.552, 11.868, 15.366], [-7.109, 14.748, 15.495], [-8.803, 19.631, 15.577], [-3.022, 10.914, 15.439], [-4.614, 15.807, 15.575], [-9.604, 13.817, 15.505], [-5.472, 10.023, 15.46], [0.263, 13.291, 17.718], [-6.276, 16.208, 17.705], [-11.231, 14.284, 17.756], [-2.18, 12.351, 17.674], [-3.808, 17.205, 17.794], [-8.743, 15.214, 17.755], [-4.619, 11.388, 17.717], [-10.821, 17.165, 17.686], [-6.661, 13.288, 17.728], [-8.349, 18.125, 17.759], [-2.586, 9.393, 17.623], [-4.204, 14.258, 17.674], [-9.167, 12.321, 17.76], [-1.77, 15.212, 17.59], [-9.933, 18.549, 20.046], [-5.81, 14.67, 20.046], [-7.472, 19.518, 20.046], [-1.686, 10.79, 20.046], [-3.348, 15.639, 20.046], [-8.271, 13.7, 20.046], [-4.147, 9.821, 20.046], [-10.333, 15.64, 20.046], [-6.209, 11.76, 20.046], [-7.871, 16.609, 20.046], [-2.086, 7.881, 20.046], [-3.748, 12.73, 20.046], [-5.41, 17.579, 20.046], [-1.286, 13.7, 20.046], [-9.395, 16.98, 22.354], [-5.272, 13.1, 22.354], [-6.934, 17.949, 22.354], [-11.856, 16.01, 22.354], [-2.81, 14.07, 22.354], [-7.733, 12.131, 22.354], [-0.349, 15.04, 22.354], [-0.749, 12.131, 22.354], [-7.333, 15.04, 22.354], [-8.995, 19.889, 22.354], [-3.21, 11.161, 22.354], [-4.872, 16.01, 22.354], [-9.795, 14.07, 22.354], [-5.671, 10.191, 22.354]]}, "structure_relaxed_by_DFT": {"cell_angstrom": [[3.261, 6.789, 0.0], [-10.708, 6.789, 0.0], [0.0, 0.0, 27.854]], "elements": ["O", "O", "O", "O", "O", "O", "Ta", "Ta", "In", "In", "O", "O", "O", "O", "In", "In", "Ta", "Ta", "O", "O", "O", "O", "O", "O", "O", "O", "O", "O", "O", "O", "Ta", "Ta", "In", "In", "O", "O", "O", "O", "In", "In", "Ta", "Ta", "O", "O", "O", "O", "O", "O", "O", "O", "O", "O", "O", "O", "Ta", "Ta", "In", "In", "O", "O", "O", "O", "In", "In", "Ta", "Ta", "O", "O", "O", "O", "O", "O", "Ti", "Ti", "Ti", "Ti", "Ti", "Ti", "Ti", "Al", "Al", "Al", "Al", "Al", "Al", "Al", "Ti", "Ti", "Ti", "Ti", "Ti", "Ti", "Ti", "Al", "Al", "Al", "Al", "Al", "Al", "Al", "Ti", "Ti", "Ti", "Ti", "Ti", "Ti", "Ti", "Al", "Al", "Al", "Al", "Al", "Al", "Al", "Ti", "Ti", "Ti", "Ti", "Ti", "Ti", "Ti", "Al", "Al", "Al", "Al", "Al", "Al", "Al"], "positions_angstrom": [[2.484, 6.202, 5.5], [-4.501, 6.202, 5.5], [-1.801, 6.276, 5.596], [-8.785, 6.276, 5.596], [0.575, 8.324, 5.775], [-6.409, 8.324, 5.775], [-3.041, 5.149, 6.405], [-6.765, 11.937, 6.405], [-1.413, 8.243, 6.328], [-8.397, 8.243, 6.328], [0.225, 1.997, 6.345], [-3.498, 8.785, 6.345], [-4.482, 3.676, 6.33], [-8.206, 10.464, 6.33], [0.495, 4.12, 6.86], [-6.489, 4.12, 6.86], [1.973, 7.585, 6.675], [-5.012, 7.585, 6.675], [-1.62, 4.07, 7.223], [-5.343, 10.859, 7.223], [0.668, 6.115, 7.552], [-6.317, 6.115, 7.552], [-3.514, 6.26, 7.814], [-7.238, 13.048, 7.814], [-1.19, 8.063, 8.457], [-8.175, 8.063, 8.457], [-1.658, 1.378, 8.598], [-5.382, 8.167, 8.598], [0.694, 3.434, 8.888], [-3.03, 10.223, 8.888], [0.236, 6.75, 9.385], [-6.748, 6.75, 9.385], [-1.394, 3.337, 9.397], [-5.118, 10.125, 9.397], [-3.477, 3.83, 9.545], [-7.201, 10.619, 9.545], [-1.172, 5.528, 9.686], [-8.157, 5.528, 9.686], [-3.274, 6.029, 9.903], [-7.079, 12.8, 9.874], [-1.598, 9.392, 9.852], [-8.6, 9.383, 9.83], [1.584, 5.87, 10.3], [-5.375, 6.021, 10.49], [-3.048, 8.002, 10.707], [-9.981, 7.967, 10.586], [-0.272, 8.093, 10.795], [-7.217, 8.102, 10.748], [-1.248, 3.151, 11.569], [-4.779, 10.069, 11.496], [-2.033, 10.138, 11.635], [-9.026, 9.941, 11.713], [-2.994, 5.434, 11.948], [-6.746, 12.133, 11.879], [0.149, 1.838, 12.336], [-3.428, 8.843, 12.413], [1.962, 5.116, 12.892], [-5.017, 5.279, 12.668], [-0.238, 5.711, 12.498], [-7.377, 6.293, 13.285], [2.119, 7.324, 12.428], [-4.624, 7.737, 13.404], [0.084, 7.825, 12.894], [-7.165, 8.708, 12.856], [-1.623, 4.578, 12.939], [-5.172, 11.602, 12.685], [-2.079, 8.5, 13.714], [-9.558, 7.812, 13.772], [-3.123, 3.768, 14.178], [-6.104, 11.509, 14.341], [-0.353, 3.17, 13.866], [-3.943, 10.305, 13.884], [-9.1, 16.675, 15.537], [-5.046, 13.018, 15.289], [-6.775, 17.735, 15.416], [-11.551, 15.749, 15.328], [-2.501, 13.801, 15.019], [-7.57, 11.86, 15.61], [-0.062, 14.64, 15.222], [-0.52, 11.854, 15.378], [-7.09, 14.713, 15.483], [-8.766, 19.597, 15.547], [-3.019, 10.944, 15.42], [-4.574, 15.798, 15.607], [-9.575, 13.776, 15.525], [-5.45, 10.01, 15.504], [0.29, 13.241, 17.743], [-6.276, 16.17, 17.688], [-11.226, 14.239, 17.746], [-2.152, 12.308, 17.621], [-3.802, 17.165, 17.831], [-8.733, 15.164, 17.771], [-4.615, 11.384, 17.704], [-10.805, 17.119, 17.718], [-6.652, 13.266, 17.737], [-8.344, 18.099, 17.777], [-2.572, 9.367, 17.616], [-4.193, 14.231, 17.702], [-9.157, 12.288, 17.789], [-1.753, 15.186, 17.619], [-9.939, 18.497, 20.049], [-5.815, 14.618, 20.049], [-7.477, 19.467, 20.049], [-1.692, 10.739, 20.049], [-3.354, 15.588, 20.049], [-8.276, 13.648, 20.049], [-4.153, 9.769, 20.049], [-10.338, 15.588, 20.049], [-6.215, 11.708, 20.049], [-7.877, 16.557, 20.049], [-2.092, 7.829, 20.049], [-3.754, 12.678, 20.049], [-5.416, 17.527, 20.049], [-1.292, 13.648, 20.049], [-9.401, 16.928, 22.357], [-5.277, 13.048, 22.357], [-6.939, 17.898, 22.357], [-11.862, 15.958, 22.357], [-2.816, 14.018, 22.357], [-7.739, 12.079, 22.357], [-0.355, 14.988, 22.357], [-0.754, 12.079, 22.357], [-7.339, 14.988, 22.357], [-9.001, 19.837, 22.357], [-3.216, 11.109, 22.357], [-4.878, 15.958, 22.357], [-9.8, 14.018, 22.357], [-5.677, 10.139, 22.357]]}, "notes_on_the_results": {"warnings": ["The ceramic's top, from which the height is taken, is at its highest O, and 0.58 Å above the bare face's. Of the atoms in its outer 1 Å, 8 of 10 O have risen by 0.10 to 0.69 Å, 1 of 3 In has risen by 0.50 Å, 2 of 10 O have sunk by 0.42 to 0.48 Å and 1 of 2 Ta has sunk by 0.16 Å. The rest have kept their heights within 0.1 Å.", "By PET-MAD's energies of known phases, these two would react, by 0.54 eV an atom. This is their contact before any new phase has grown."]}, "run_times": ["search of a film's placings with PET-MAD (128 atoms): 78 s on 16 vCPUs (Intel Xeon).", "r²SCAN+rVV10 relaxation of a slab, 6 runs (56 to 128 atoms): 47 to 948 s each on 16 vCPUs (AMD EPYC, Intel Xeon).", "r²SCAN+rVV10 levels of a slab (128 atoms): 62 s on 16 vCPUs (AMD EPYC)."]}